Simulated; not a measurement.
{"material": "amorphous Si₈₇B₁₃ oxynitride with 23% N", "nominal_atomic_percent": {"B": 4.75, "N": 14.59, "O": 48.85, "Si": 31.8}, "how_its_cells_were_made": "The learned potential PET-MAD-S 1.6 cooled 6 melts of about 101 atoms (starting temperature 4400 to 4500 K) at 120 K/ps, with its pressure corrected to DFT's, to 45% of their starting temperature, and then to 300 K in a few ps. VASP, in r²SCAN+rVV10 without spin, then relaxed each glass's atoms and volume at 0 K. Springs kept the hot anions from pairing. So fast a quench leaves more disorder than a real glass has, and the composition may really crystallise or unmix.", "caution": "Some of these results are doubtful; see the notes after them.", "cell": "Number 2 of 6. One cell's values scatter about the glass's.", "atoms_in_the_cell": {"B": 5, "N": 15, "O": 51, "Si": 33}, "structure": {"method": "A learned potential's quench, last relaxed in r²SCAN+rVV10 by our DFT code.", "cubic_cell_side_angstrom": 11.046, "positions_angstrom": {"B": [[4.54, 5.74, 0.1], [7.67, 5.87, 6.38], [6.16, 4.61, 9.82], [5.56, 9.88, 7.27], [5.35, 0.45, 3.39]], "N": [[8.2, 3.22, 6.95], [7.09, 8.31, 1.91], [3.15, 5.79, 10.79], [6.34, 10.31, 8.33], [9.57, 2.28, 4.81], [0.21, 2.28, 3.07], [4.84, 9.47, 6.29], [9.11, 5.7, 6.57], [9.26, 3.91, 9.05], [2.78, 0.25, 10.02], [6.21, 3.51, 8.88], [0.62, 6.43, 6.4], [0.12, 3.77, 7.02], [1.55, 1.74, 8.47], [3.31, 8.6, 10.0]], "O": [[6.37, 7.86, 4.48], [8.04, 5.88, 1.14], [7.91, 1.38, 9.0], [2.4, 8.32, 6.67], [2.66, 1.69, 2.23], [6.16, 8.01, 9.49], [2.52, 4.47, 5.89], [7.06, 5.65, 9.72], [4.26, 1.61, 8.1], [5.08, 10.2, 10.95], [5.21, 4.57, 10.79], [10.68, 8.79, 2.59], [10.49, 10.85, 4.18], [0.76, 1.86, 0.29], [7.19, 5.49, 5.18], [1.06, 7.67, 0.06], [8.93, 10.44, 1.91], [8.64, 7.66, 8.71], [5.36, 1.5, 2.46], [9.23, 4.41, 3.03], [4.59, 5.74, 4.94], [0.57, 11.03, 1.89], [2.71, 9.58, 4.41], [1.83, 7.59, 2.97], [2.67, 10.81, 6.99], [7.8, 0.6, 6.45], [10.1, 1.35, 7.23], [10.18, 6.15, 10.18], [10.32, 6.91, 4.21], [10.59, 6.41, 1.73], [6.16, 10.41, 3.4], [4.27, 0.7, 4.24], [10.02, 4.1, 0.61], [6.83, 6.47, 7.29], [3.53, 4.21, 8.55], [0.95, 4.35, 9.81], [4.89, 3.54, 6.44], [1.03, 1.54, 5.68], [6.16, 5.84, 2.86], [2.9, 2.95, 10.63], [4.47, 8.34, 2.92], [7.55, 9.92, 10.73], [2.91, 9.77, 1.53], [1.91, 6.67, 8.75], [9.53, 8.3, 6.27], [3.9, 3.38, 3.94], [9.08, 10.14, 8.21], [0.13, 8.46, 8.2], [0.29, 4.54, 4.5], [9.43, 8.36, 0.34], [5.31, 6.71, 0.65]], "Si": [[3.93, 1.96, 3.19], [8.22, 9.27, 1.0], [1.91, 1.72, 10.2], [10.97, 1.31, 4.5], [10.42, 4.53, 10.13], [2.92, 0.67, 8.3], [6.01, 6.27, 4.4], [3.19, 9.58, 6.02], [3.43, 9.93, 10.94], [2.62, 4.38, 9.91], [0.51, 2.08, 7.18], [8.84, 1.85, 6.25], [4.0, 4.27, 5.31], [10.59, 7.29, 0.17], [10.38, 10.34, 2.63], [10.29, 3.49, 3.83], [6.16, 9.59, 9.93], [0.22, 7.4, 3.02], [6.66, 6.66, 1.56], [7.82, 2.96, 8.61], [6.01, 8.82, 3.21], [7.19, 6.98, 8.8], [9.37, 5.15, 1.64], [2.42, 7.28, 10.2], [4.7, 3.18, 8.03], [10.13, 6.85, 5.83], [7.82, 0.09, 8.02], [1.08, 1.53, 1.85], [2.94, 8.89, 2.92], [0.97, 4.81, 5.97], [9.54, 4.25, 7.36], [1.32, 7.52, 7.53], [9.6, 8.67, 7.87]]}}, "density": {"method": "The volume that VASP's r²SCAN+rVV10 gave after the learned potential's quench.", "known_error": "It was 4% from the measured density (root mean square) in 45 oxide glasses and dense films.", "g_per_cm3": 2.47}, "thermal_conductivity": {"method": "Calculated by the harmonic theory of Allen and Feldman, in r²SCAN+rVV10 without spin, by our plane-wave PAW DFT code. That relaxed the cell's atoms again at its volume, to 0.003 eV/Å, and found its force constants by perturbation theory, at 500 eV and Γ. They were interpolated to 4×4×4 wavevectors, with the long-ranged forces of the Born charges. A mode's diffusivity sums its couplings to the others by the heat flux, and we gave that sum's delta function a Gaussian's standard deviation of 1.6 meV, which is four spacings of the lower half of the modes. The modes have Bose–Einstein statistics, and the structure is frozen at every temperature. Anharmonicity, the long free paths of sound waves, any electrons' heat and a film's interfaces are left out.", "known_error": "It usually reads low, and it failed its check on films. For about 55 bulk oxide glasses at room temperature, it gave a median 0.8 of the measured value, and 0.65 to 1.1 for eight in ten. About a quarter of those were measured as diffusivities, which we multiplied by our own heat capacities. For 19 oxide and nitride films the median was 0.8 too, but that range was 0.5 to 1.6, and it predicted the changes between one laboratory's films no better than assuming none. In–Zn and In–Ga–Zn oxides read 0.45 to 0.75, and no oxide of Hf or Zr could be checked. Other temperatures are nearly unchecked, and the cold values can be much lower still, as Si₃N₄'s was at 100 K.", "at_300_k_w_per_m_k": 0.978, "along_x_y_and_z_at_300_k_w_per_m_k": [0.984, 1.02, 0.925], "by_temperature_w_per_m_k": {"100 K": 0.423, "150 K": 0.629, "200 K": 0.78, "250 K": 0.892, "300 K": 0.978, "400 K": 1.1, "500 K": 1.17, "600 K": 1.22}}, "dielectric_response": {"method": "Perturbation theory in r²SCAN+rVV10 by our DFT code, on a shifted 2×2×2 mesh, with the ions' part from the harmonic modes at Γ. One soft mode can dominate that part in a cell.", "known_error": "These weren't themselves checked against measurements. In 356 oxide cells both constants were a median 2% above those of a method in VASP, whose static constant erred by about 25% against measured oxides. That one was 1.6 to 1.8 times too high for five of nine films with much La or Zr, and only 0.4 to 0.6 of the four highest measured constants, those of Nb₂O₅, SrTa₂O₆, LaLuO₃ and a bismuth borate.", "electronic_dielectric_constant": 2.57, "static_dielectric_constant": 4.75, "mean_born_charges_e": {"B": 1.94, "N": -2.0, "O": -1.7, "Si": 3.24}}, "notes_on_the_results": {"caution": ["In this cell, as last relaxed in r²SCAN+rVV10 by our DFT code, boron has only two neighbours within 2 Å at 1 of 5 sites. The learned potential's fast quench often leaves such atoms, which a real glass needn't have. In r²SCAN+rVV10, cells with them typically have a harmonic mode at 1,800 to 2,100 cm⁻¹, which cells without them lack."]}, "run_times": ["r²SCAN+rVV10 relaxation, perturbation theory with a field and Allen–Feldman sums in our DFT code (104 atoms): 423 s on 16 vCPUs (AMD EPYC)."]}